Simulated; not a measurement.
{"material": "amorphous Er₂Ti₂O₇ on GaN", "family": "amorphous insulators on GaN and silicon carbide", "design": {"channel": "GaN", "host": "Ti", "guest": "Er", "share": 0.5, "nitrogen": 0}, "what": "one cell of amorphous Er₂Ti₂O₇", "formula": "Er18Ti18O63", "method": "Quenched from the melt with the learned potential PET-MAD, which also gave the vibrations, and relaxed with its cell in r²SCAN (our DFT code). The gap with vibrations is from one snapshot, so its difference from the gap at rest is noisy. A gap is at Γ. It passes over one filled level for every 20 anions, and up to as many empty ones that are spread over fewer than ten atoms. The optical permittivity is from r²SCAN in VASP.", "check_against_measurements": {"summary": "Barriers for holes were compared with 18 photoemission values from three groups, mostly of simple oxides on GaN. A change of insulator within one group's values was 0.63 eV off, against 1.03 eV for predicting no change, but among the metal oxides alone it was hardly better than predicting no change. Barriers for electrons failed the same check (1.6 eV off, no better than no change), and oxynitrides, the interface's own dipole and the other properties are unchecked.", "properties": {"barrier for holes": {"bar": "missed, with an error in a change of 0.63 eV, where 0.5 was allowed and predicting no change gives 1.03", "least_change_taken_as_resolved": "0.65 eV"}}, "failed": {"barrier for electrons": "an error in a change of 1.63 eV, against a bar of 0.50 and 1.60 for predicting no change"}}, "known_limit": "Against 12 measured cases on GaN and SiC, ten of this method's conduction edges were within about 0.8 eV, as often high as low. MgO's was about 3 eV too low, and that of an oxide of Al and Ti 1.5 eV too high. So a change in the barrier for electrons between insulators was no better than predicting none. Where our DFT code holds a lanthanide's 4f shell in the core, it uses pslibrary's PAW files with an added f projector. That projector was set by agreement with VASP, so a repeat in VASP isn't wholly independent.", "caveats": ["The learned potential treated Er as Y. DFT has Er with its 4f shell in the core, so the edges leave out any 4f levels.", "By our own rule, a cell is partly crystallised if its cations' strongest Bragg peak is over half a perfect crystal's. Glassy ones have 0.15 to 0.4 of it, and some lie between.", "The hybrid's gaps of these glasses can miss those of real films by about 2 eV either way. Silica's is 9.9 eV against a measured 8.9 (Afanas'ev and Stesmans, 2000), and MgO's barriers on GaN are 2.3 eV for holes and 0.1 for electrons, against a measured 1.2 and 2.8 (Supardan and colleagues, 2019)."], "quench_ps": 14.7, "partly_crystallised": false, "density_g_cm3": 6.431, "optical_permittivity_zz": 4.421, "gap_ev": {"r2scan": 3.556, "hse06": 4.847, "dielectric_dependent_pbe0": 5.385, "dielectric_dependent_pbe0_with_vibrations": 5.205}, "cations": {"Er": {"anions_around": 6.833, "median_bond_angstrom": 2.271}, "Ti": {"anions_around": 5.444, "median_bond_angstrom": 1.919}}, "largest_force_left_ev_angstrom": 0.05, "structure_from_learned_potential": {"lattice_angstrom": [[10.948, 0.0, 0.0], [0.0, 10.948, 0.0], [0.0, 0.0, 10.948]], "sites_fractional": [["Er", 0.613, 0.6596, 0.859], ["O", 0.7659, 0.3363, 0.6766], ["O", 0.9222, 0.5049, 0.2275], ["Ti", 0.6864, 0.063, 0.1223], ["Er", 0.5578, 0.3175, 0.3312], ["Ti", 0.6423, 0.4695, 0.6393], ["Ti", 0.5324, 0.0234, 0.5552], ["Er", 0.0333, 0.3276, 0.5485], ["O", 0.7168, 0.8141, 0.7782], ["O", 0.9324, 0.925, 0.7939], ["O", 0.5248, 0.7135, 0.2587], ["Ti", 0.7954, 0.5083, 0.361], ["O", 0.1094, 0.7637, 0.3997], ["O", 0.2135, 0.7104, 0.1703], ["O", 0.1201, 0.2291, 0.3839], ["Ti", 0.1085, 0.8348, 0.2454], ["Ti", 0.3146, 0.806, 0.7301], ["O", 0.4919, 0.3636, 0.6272], ["Er", 0.5559, 0.7367, 0.4566], ["Ti", 0.0369, 0.4341, 0.1297], ["O", 0.6929, 0.4385, 0.2383], ["O", 0.5582, 0.0468, 0.7146], ["O", 0.0318, 0.1171, 0.9354], ["O", 0.2816, 0.9032, 0.3226], ["Ti", 0.238, 0.3434, 0.3462], ["Er", 0.6374, 0.3782, 0.0381], ["O", 0.2438, 0.3974, 0.9755], ["O", 0.7586, 0.6723, 0.362], ["Ti", 0.2693, 0.0781, 0.6444], ["Er", 0.7369, 0.0103, 0.8196], ["Er", 0.3666, 0.5852, 0.2288], ["O", 0.7821, 0.2681, 0.9434], ["O", 0.9495, 0.8152, 0.1935], ["O", 0.8136, 0.0948, 0.6474], ["Er", 0.9917, 0.9845, 0.6125], ["Er", 0.4308, 0.0719, 0.8987], ["O", 0.5678, 0.4592, 0.8243], ["Er", 0.1507, 0.2481, 0.8532], ["O", 0.3548, 0.6756, 0.4197], ["O", 0.6066, 0.0272, 0.9748], ["Er", 0.0343, 0.6406, 0.549], ["O", 0.2838, 0.1561, 0.0156], ["O", 0.8203, 0.0723, 0.2466], ["O", 0.4015, 0.917, 0.0664], ["O", 0.4481, 0.7586, 0.795], ["Ti", 0.7559, 0.2179, 0.5551], ["Ti", 0.966, 0.1277, 0.3152], ["O", 0.6649, 0.7487, 0.0397], ["O", 0.189, 0.4388, 0.2188], ["O", 0.418, 0.8622, 0.5615], ["O", 0.0405, 0.5656, 0.0318], ["O", 0.6316, 0.9304, 0.2115], ["Ti", 0.3508, 0.313, 0.066], ["O", 0.0552, 0.3883, 0.7416], ["O", 0.6137, 0.2046, 0.1645], ["Ti", 0.433, 0.3597, 0.7818], ["Er", 0.1495, 0.5553, 0.8525], ["O", 0.7485, 0.5777, 0.719], ["O", 0.9869, 0.6175, 0.7505], ["O", 0.3383, 0.2375, 0.2397], ["O", 0.0014, 0.3509, 0.9718], ["O", 0.3004, 0.9713, 0.7812], ["O", 0.2194, 0.7483, 0.8794], ["O", 0.9062, 0.7503, 0.9358], ["O", 0.1673, 0.9061, 0.0768], ["O", 0.6134, 0.1644, 0.4776], ["Ti", 0.8761, 0.7591, 0.7648], ["O", 0.4735, 0.2769, 0.9445], ["Er", 0.2723, 0.054, 0.1877], ["Er", 0.8661, 0.4377, 0.8235], ["O", 0.1807, 0.4426, 0.4856], ["Er", 0.9894, 0.9223, 0.9893], ["O", 0.8812, 0.2335, 0.4474], ["Er", 0.7977, 0.8914, 0.3457], ["O", 0.0809, 0.0222, 0.2432], ["O", 0.97, 0.2552, 0.1768], ["O", 0.231, 0.6866, 0.6315], ["Ti", 0.9178, 0.2058, 0.0214], ["O", 0.6438, 0.9144, 0.4796], ["O", 0.189, 0.9291, 0.5816], ["Ti", 0.5398, 0.8062, 0.1243], ["O", 0.393, 0.4259, 0.3805], ["O", 0.3338, 0.2053, 0.7597], ["O", 0.3786, 0.1002, 0.5239], ["O", 0.9413, 0.9968, 0.4258], ["O", 0.1171, 0.1527, 0.6541], ["O", 0.6817, 0.4212, 0.472], ["O", 0.3129, 0.4686, 0.7564], ["Er", 0.8485, 0.6511, 0.0951], ["O", 0.8306, 0.0421, 0.0181], ["O", 0.9229, 0.4924, 0.4787], ["Er", 0.3523, 0.5215, 0.5607], ["O", 0.9193, 0.7927, 0.5969], ["O", 0.7564, 0.5268, 0.972], ["Ti", 0.2854, 0.7873, 0.0311], ["O", 0.4207, 0.684, 0.049], ["O", 0.5418, 0.5984, 0.5928], ["Ti", 0.2712, 0.8214, 0.4631], ["O", 0.4588, 0.4253, 0.1366]]}, "structure_after_r2scan": {"lattice_angstrom": [[10.835, 0.226, -0.164], [0.226, 10.882, -0.205], [-0.164, -0.205, 10.699]], "sites_fractional": [["Er", 0.5806, 0.6774, 0.8573], ["O", 0.7553, 0.3474, 0.6612], ["O", 0.9261, 0.4988, 0.2284], ["Ti", 0.6929, 0.049, 0.1239], ["Er", 0.5418, 0.3013, 0.3226], ["Ti", 0.6376, 0.4934, 0.6431], ["Ti", 0.5281, 0.0209, 0.5501], ["Er", 0.0305, 0.3393, 0.5489], ["O", 0.6983, 0.8121, 0.767], ["O", 0.9219, 0.9048, 0.7852], ["O", 0.5346, 0.7069, 0.2716], ["Ti", 0.7949, 0.5195, 0.3535], ["O", 0.1221, 0.7609, 0.3866], ["O", 0.2284, 0.7063, 0.1487], ["O", 0.1237, 0.2371, 0.3867], ["Ti", 0.1249, 0.8335, 0.2316], ["Ti", 0.2763, 0.8267, 0.7407], ["O", 0.4949, 0.3861, 0.6404], ["Er", 0.5665, 0.7294, 0.4794], ["Ti", 0.0303, 0.4182, 0.1251], ["O", 0.6911, 0.4158, 0.2628], ["O", 0.5532, 0.0519, 0.7142], ["O", 0.0325, 0.0939, 0.9204], ["O", 0.2926, 0.8982, 0.3209], ["Ti", 0.2395, 0.3462, 0.3483], ["Er", 0.6396, 0.3713, 0.0452], ["O", 0.2521, 0.3904, 0.9559], ["O", 0.7865, 0.6834, 0.3171], ["Ti", 0.2646, 0.0935, 0.6358], ["Er", 0.735, 0.0013, 0.8188], ["Er", 0.3784, 0.5887, 0.2292], ["O", 0.7776, 0.2478, 0.9294], ["O", 0.9679, 0.8145, 0.1711], ["O", 0.8165, 0.0918, 0.6571], ["Er", 0.9915, 0.9804, 0.621], ["Er", 0.4335, 0.0723, 0.8919], ["O", 0.5551, 0.471, 0.8654], ["Er", 0.148, 0.2333, 0.8536], ["O", 0.3717, 0.6725, 0.4254], ["O", 0.6072, 0.0123, 0.9727], ["Er", 0.0344, 0.648, 0.5244], ["O", 0.2849, 0.1544, 0.017], ["O", 0.8257, 0.0615, 0.2511], ["O", 0.4133, 0.914, 0.0829], ["O", 0.4124, 0.808, 0.8418], ["Ti", 0.7579, 0.2089, 0.5575], ["Ti", 0.9705, 0.1233, 0.3174], ["O", 0.6708, 0.7382, 0.0384], ["O", 0.1931, 0.4208, 0.2031], ["O", 0.4284, 0.872, 0.5599], ["O", 0.0353, 0.5472, 0.0234], ["O", 0.6434, 0.9233, 0.2194], ["Ti", 0.3496, 0.3101, 0.0662], ["O", 0.0481, 0.388, 0.7509], ["O", 0.6155, 0.195, 0.1602], ["Ti", 0.427, 0.3782, 0.7982], ["Er", 0.1347, 0.5546, 0.8478], ["O", 0.7486, 0.5782, 0.7491], ["O", 0.9972, 0.6263, 0.7174], ["O", 0.3516, 0.232, 0.2484], ["O", 0.0014, 0.3248, 0.9698], ["O", 0.2714, 0.9999, 0.7877], ["O", 0.1849, 0.7643, 0.871], ["O", 0.9015, 0.7305, 0.9211], ["O", 0.1826, 0.9088, 0.0703], ["O", 0.612, 0.1705, 0.4738], ["Ti", 0.8612, 0.7411, 0.7522], ["O", 0.4757, 0.2687, 0.9462], ["Er", 0.2812, 0.05, 0.191], ["Er", 0.8571, 0.4161, 0.8373], ["O", 0.1742, 0.4575, 0.4874], ["Er", 0.0014, 0.8982, 0.9736], ["O", 0.8811, 0.235, 0.4526], ["Er", 0.81, 0.885, 0.3607], ["O", 0.0918, 0.0224, 0.2429], ["O", 0.9626, 0.243, 0.174], ["O", 0.2315, 0.7036, 0.6202], ["Ti", 0.9169, 0.1822, 0.0141], ["O", 0.6481, 0.9111, 0.4797], ["O", 0.1922, 0.9287, 0.5875], ["Ti", 0.5517, 0.7986, 0.1376], ["O", 0.3914, 0.4278, 0.3877], ["O", 0.3307, 0.2183, 0.7508], ["O", 0.3727, 0.104, 0.5109], ["O", 0.9572, 0.9984, 0.4311], ["O", 0.1059, 0.1592, 0.6456], ["O", 0.6617, 0.5346, 0.4828], ["O", 0.3106, 0.4977, 0.7615], ["Er", 0.8555, 0.6506, 0.0962], ["O", 0.8371, 0.0219, 0.0144], ["O", 0.9144, 0.4959, 0.4786], ["Er", 0.3506, 0.5318, 0.5667], ["O", 0.901, 0.7961, 0.5644], ["O", 0.7779, 0.4943, 0.0025], ["Ti", 0.3066, 0.7918, 0.0129], ["O", 0.4366, 0.6763, 0.045], ["O", 0.5209, 0.6292, 0.6516], ["Ti", 0.2796, 0.8196, 0.4636], ["O", 0.4621, 0.4186, 0.1453]]}, "run_times": ["r²SCAN and HSE06 on the channel's crystal in our DFT code (4 atoms): 11 s on 16 vCPUs (Intel Xeon).", "melt, quench and vibrations of the glass with PET-MAD, 6 runs (99 atoms): 1,523 to 1,860 s each on 4 vCPUs (AMD EPYC).", "r²SCAN relaxation of the glass in our DFT code, 6 runs (99 atoms): 269 to 565 s each on 16 vCPUs (Intel Xeon).", "levels of the glass in our DFT code, once with HSE06 and twice with dielectric-dependent PBE0, 6 runs (99 atoms): 310 to 851 s each on 16 vCPUs (Intel Xeon).", "melt and quench of the insulator on the channel with PET-MAD, 10 runs (287 atoms): 720 to 1,606 s each on 16 vCPUs (AMD EPYC, Intel Xeon).", "r²SCAN relaxation of the stack in our DFT code, 10 runs (377 atoms): 509 to 1,516 s each on 16 vCPUs (AMD EPYC, Intel Xeon)."]}